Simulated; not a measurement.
{"formula": "Ca2RhCu3Ga4", "space_group": "P-4m2", "property": "electric field gradients and quadrupole couplings", "method": {"name": "r²SCAN", "program": "dft", "known_error": "In our tests on 74 crystals, 83 quadrupole couplings of various elements lay typically 10% from the measured ones, and within 25% four times in five, though small ones can be far off."}, "notes": ["The gradients are for atoms at rest. Vzz is the tensor's principal value of largest size. A coupling is the size of eQVzz/h, for the isotope's tabulated quadrupole moment Q (Stone, IAEA, INDC(NDS)-0833, 2021). A site's number counts its element's sites in the structure's order."], "caution": "Some of these results are doubtful; see the notes after them.", "structure": {"cell": {"a": 4.035, "c": 10.659}, "sites": [["Ca", "2g", 0, 0.5, 0.2564], ["Rh", "1a", 0, 0, 0], ["Cu", "1b", 0.5, 0.5, 0], ["Cu", "2g", 0, 0.5, 0.6366], ["Ga", "1c", 0.5, 0.5, 0.5], ["Ga", "1d", 0, 0, 0.5], ["Ga", "2g", 0, 0.5, 0.8667]], "relaxed_in": "r²SCAN", "starting_structure": "a calculated one from the Alexandria database"}, "values": {"sites": {"Ca": {"Vzz_1e21_V_per_m2": 0.51, "asymmetry": 0.26, "isotope": "43Ca", "quadrupole_coupling_size_MHz": 0.499, "highest_NQR_line_MHz": 0.106}, "Rh": {"Vzz_1e21_V_per_m2": -2.44, "asymmetry": 0.0}, "Cu1": {"Vzz_1e21_V_per_m2": 2.37, "asymmetry": 0.0, "Vzz_axis": "along c", "isotope": "63Cu", "quadrupole_coupling_size_MHz": 12.6, "highest_NQR_line_MHz": 6.29}, "Cu2": {"Vzz_1e21_V_per_m2": -1.14, "asymmetry": 0.01, "Vzz_axis": "along c (towards a neighbouring Ga)", "isotope": "63Cu", "quadrupole_coupling_size_MHz": 6.09, "highest_NQR_line_MHz": 3.04}, "Ga1": {"Vzz_1e21_V_per_m2": -4.65, "asymmetry": 0.0, "isotope": "69Ga", "quadrupole_coupling_size_MHz": 19.2, "highest_NQR_line_MHz": 9.6}, "Ga2": {"Vzz_1e21_V_per_m2": -4.99, "asymmetry": 0.0, "isotope": "69Ga", "quadrupole_coupling_size_MHz": 20.6, "highest_NQR_line_MHz": 10.3}, "Ga3": {"Vzz_1e21_V_per_m2": 5.8, "asymmetry": 0.56, "isotope": "69Ga", "quadrupole_coupling_size_MHz": 24.0, "highest_NQR_line_MHz": 12.6}}}, "ground_state": {"method": "r²SCAN", "program": "dft", "energy_above_hull_meV_per_atom": 21, "magnetic_order": "none"}, "notes_on_the_results": {"notes": ["At Cu2, a coarser mesh of k-points changes the gradient by 6%.", "By Löwdin's projections, Cu1's d orbitals hold 9.69 electrons, and dxy + dx²−y² − (dxz + dyz)/2 − dz² is −0.02, with z along the axis of Vzz; Cu2's d orbitals hold 9.70 electrons, and dxy + dx²−y² − (dxz + dyz)/2 − dz² is 0.00, with z along the axis of Vzz. These counts move charge from anions to cations, so they compare only between sites with like neighbours, and to about 0.03 electron. A positive imbalance makes Vzz more positive, but uneven p orbitals, which aren't counted, often outweigh it.", "At Ca, Rh, Ga1, Ga2 and Ga3, a coarser mesh of k-points may change the gradient by up to a quarter, or by 0.04 × 10²¹ V/m² where it is small."]}, "run_times": {"this_property": ["r²SCAN single point with electric field gradients (10 atoms, 2,250 k-points): 29 s on 16 vCPUs (AMD EPYC).", "r²SCAN single point with electric field gradients (10 atoms, 1,024 k-points): 89 s on 4 vCPUs (Intel Xeon).", "r²SCAN single point (10 atoms, 486 k-points): 73 s on 4 vCPUs (Intel Xeon).", "Together these used 19 vCPU-minutes."]}}